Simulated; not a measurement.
{"formula": "Ba3Pd4In4", "space_group": "Immm", "property": "orbital make-up of the electronic states", "method": {"name": "r²SCAN, with Löwdin's projections of the states", "program": "our DFT code", "known_error": "In our tests on 61 crystals, our DFT code and VASP agreed within 0.05 eV on a centre and 1 point on a share nine times in ten, but another choice of orbitals often changes a share by 10 to 60% of itself, and typically moves a centre by 0.1 eV, or by 0.3 for an early metal's d and 0.7 for a metal's p."}, "notes": ["Our DFT code projects the states on free atoms' orbitals, made orthogonal by Löwdin's method, and our own script averages over energy, so counts and shares are approximate.", "A shell's centre is the mean energy of the middle 80% of its filled states, over all its element's atoms, and its marks are the means around their 10% and 90% points. Its count includes its share of the bonds, so a formally empty shell has one too.", "Energies are from the Fermi level, and states are counted down to −12 eV, or −17 for Ba 5p, In 5s and In 5p. A shell may have gaps between its marks, so its centre is a mean and needn't be a level. Weight in a distant band can pull a mark far out, and the centre too.", "Densities of states are of both spins, and are converged to about 5%, except beside narrow peaks and in dips. Those at the Fermi level are averaged over about 0.1 eV, so beside a steep edge they take in its tail.", "The rest of the states lies in shells that aren't named, such as most elements' outer s, or in no orbital, as between the atoms. Most metals' empty p shells aren't projected on, so their neighbours' counts and shares take in part of that weight.", "The empty d shell of Ba is projected on for the shares, and not for the counts.", "The d shell of Ba is wide enough to take in part of the neighbours' states, so its weight at the Fermi level can be too high.", "These states are calculated without spin–orbit coupling, which would split Ba 5p and In 5p."], "values": {"filled_shells": {"Ba 5p": {"electrons_per_atom": 5.9, "centre_eV": -13.67, "lower_mark_eV": -14.2, "upper_mark_eV": -12.9}, "Pd 4d": {"electrons_per_atom": 9.5, "centre_eV": -2.76, "lower_mark_eV": -3.6, "upper_mark_eV": -2.1}, "In 5s": {"electrons_per_atom": 1.3, "centre_eV": -5.38, "lower_mark_eV": -7.3, "upper_mark_eV": -1.4}, "In 5p": {"electrons_per_atom": 2.3, "centre_eV": -2.35, "lower_mark_eV": -6.9, "upper_mark_eV": -0.3}}, "states_at_the_fermi_level_per_eV_per_atom": 0.39, "mean_states_per_eV_per_atom_in_ranges_from_the_fermi_level": {"−1.5 to 0 eV": 0.42, "−0.3 to 0 eV": 0.39, "0 to 0.3 eV": 0.39, "0 to 1.5 eV": 0.44}, "shares_at_the_fermi_level_percent": {"In 5p": 51, "Ba 5d": 23, "Pd 4d": 12, "In 5s": 4, "the rest": 10}, "states_at_the_fermi_level_per_eV_per_atom_of_its_element": {"Ba 5d": 0.32, "Pd 4d": 0.13, "In 5s": 0.044, "In 5p": 0.54}}, "structure": {"cell": {"a": 4.456, "b": 8.268, "c": 15.334}, "sites": [["Ba", "2a", 0, 0, 0], ["Ba", "4j", 0.5, 0, 0.3849], ["Pd", "4h", 0, 0.2236, 0.5], ["Pd", "4i", 0, 0, 0.2221], ["In", "8l", 0, 0.3067, 0.3224]], "relaxed_in": "r²SCAN", "starting_structure": "a calculated one from the Alexandria database"}, "ground_state": {"method": "r²SCAN", "program": "our DFT code", "energy_above_hull_meV_per_atom": 6, "magnetic_order": "none"}, "notes_on_the_results": {"notes": ["Within 1.5 eV of the Fermi level the density of states, per eV and atom and averaged over about 0.1 eV, is highest (0.67) at the upper end of that range. Within 1.5 eV of the Fermi level it is lowest (0.33) at −1.05 eV."]}, "run_times": {"this_property": ["Our DFT code, r²SCAN single point with density of states, 2 runs (11 atoms, 8×8×8 k-mesh, 15×15×15 k-mesh for the density of states): 73 to 84 s each on 16 vCPUs (AMD EPYC).", "Of these, the runs added for the analysis of the shells (methods run: r²SCAN) used 22 vCPU-minutes.", "Of these, the runs added for the analysis of the Fermi level (methods run: r²SCAN) used 19 vCPU-minutes.", "A calculation may also rest on runs that weren't added for it."]}}